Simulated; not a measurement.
{"material": "amorphous Hf₀.₉Al₀.₁O₁.₉₅ on monolayer WSe₂", "family": "amorphous insulators on monolayer channels", "design": {"channel": "WSe2", "host": "Hf", "guest": "Al", "share": 0.1, "nitrogen": 0}, "what": "one periodic stack of amorphous Hf₀.₉Al₀.₁O₁.₉₅ and monolayer WSe₂, with two interfaces", "formula": "Al4Hf36W12H8O82Se24", "method": "A stack is periodic, with one perfect trigonal prismatic sheet of 12 formula units between the two faces of a film of the insulator. The film was melted and quenched alone by the learned potential PET-MAD, with every mass set to 25 u, and four hydrogens on each face, which extra anions balance (two H₂O in an oxide). Restraints kept it within 21 Å, the anions apart, and each hydrogen on an anion near its face. That potential, with D3's dispersion, laid the sheet on the film and set the stack's height. Then r²SCAN+rVV10 relaxed its atoms for up to about eight steps at Γ, and r²SCAN at one other k-point lined up the sheet and the film's middle by the potentials at their atoms. The insulator's edges are medians over 6 cells of the glass alone, which PET-MAD quenched and r²SCAN relaxed. They are from PBE0 with 1/ε∞ of exact exchange, in one snapshot of PET-MAD's zero-point and 300 K vibrations. The sheet is cut from the 2H crystal, as r²SCAN+rVV10 relaxes that. Its edges are the free sheet's in HSE06, each moved as spin–orbit coupling moves r²SCAN's. The code is our DFT code, but for the crystal, the spin–orbit shifts and the glass's ε∞, which are VASP's.", "check_against_measurements": {"summary": "This method failed its check, against 20 barriers for holes by photoemission on MoS₂ and WS₂ of one or more layers. A change of insulator was 1.31 eV off (root mean square), where 0.5 was allowed and predicting no change gives 1.28. The values were 1.0 eV off, and the worst, one each of TiO₂ and ZnO, 2.5 eV. Three changes of channel on silica were 0.95 eV off, against 0.57. Six conduction edges by internal photoemission were from 0.4 eV too low to 1.4 eV too high. These figures are from before hydrogen was tethered to the anions in the melt. The channel's gap, which the barrier for electrons subtracts, is unchecked, as are the density, the permittivity and the bonds.", "properties": {}}, "caveats": ["The barriers rest on the dipoles of the film's faces, which the potential and the assumed amount of hydrogen set, and the standard errors leave that out. The potential feels no long-range field, and nothing keeps a film unpolarised. So a stack's barriers are for the film's middle, between faces whose own can differ by 2 eV. An insulator that is grown on a sheet may meet it quite differently, and its screening of the sheet's gap isn't included.", "A stack has a gap if r²SCAN gives it over 0.3 eV at its one k-point. The others are averaged in, and the mean is unsound if they are the majority.", "By our own rule, a cell is partly crystallised if its cations' strongest Bragg peak is over half a perfect crystal's. Glassy ones have 0.15 to 0.4 of it, and some lie between.", "The hybrid's gaps of these glasses can miss those of real films by about 2 eV either way. Silica's is 9.9 eV against a measured 8.9 (Afanas'ev and Stesmans, 2000).", "The quick quench leaves defects in some films, such as molecules of water, or silicon with under four anions."], "this_stack": {"electron_barrier_ev": 0.922, "hole_barrier_ev": 3.381, "r2scan_gap_at_one_k_point_ev": 2.309}, "mean_of_all_stacks": {"electron_barrier_ev": 1.352, "hole_barrier_ev": 2.952, "percent_with_a_gap": 100.0}, "partly_crystallised": false, "strongest_bragg_peak_of_the_cations": 0.212, "closest_pair_across_without_hydrogen": {"atoms": "Se–O", "angstrom": 3.17}, "hydrogens_on_no_anion": 0, "oxygens_with_two_or_more_hydrogens": 0, "quench_ps": 13.8, "structure_from_learned_potential": {"lattice_angstrom": [[11.424, 0.0, 0.0], [-5.712, 9.894, 0.0], [0.0, 0.0, 25.862]], "sites_fractional": [["W", 0.1746, 0.661, 0.0621], ["Se", 0.8417, 0.3278, 0.9976], ["Se", 0.8416, 0.3281, 0.1266], ["W", 0.3417, 0.9954, 0.0621], ["Se", 0.0086, 0.6608, 0.9975], ["Se", 0.0083, 0.6609, 0.1266], ["W", 0.1751, 0.1616, 0.062], ["Se", 0.8434, 0.8281, 0.9989], ["Se", 0.8422, 0.8274, 0.1244], ["W", 0.3415, 0.4948, 0.062], ["Se", 0.0087, 0.1618, 0.9975], ["Se", 0.0079, 0.1612, 0.1265], ["W", 0.5085, 0.8285, 0.0618], ["Se", 0.1751, 0.4946, 0.9976], ["Se", 0.1749, 0.4947, 0.1265], ["W", 0.5083, 0.328, 0.0621], ["Se", 0.176, 0.9956, 0.9975], ["Se", 0.1755, 0.9955, 0.1266], ["W", 0.6733, 0.6594, 0.0617], ["Se", 0.3419, 0.3284, 0.9976], ["Se", 0.3417, 0.3285, 0.1264], ["W", 0.842, 0.9966, 0.0617], ["Se", 0.5081, 0.6614, 0.9975], ["Se", 0.5086, 0.6619, 0.1262], ["W", 0.6749, 0.1619, 0.0621], ["Se", 0.3416, 0.8282, 0.9978], ["Se", 0.3417, 0.8282, 0.1262], ["W", 0.8417, 0.4945, 0.062], ["Se", 0.5085, 0.1615, 0.9976], ["Se", 0.5084, 0.1618, 0.1266], ["W", 0.0115, 0.8282, 0.062], ["Se", 0.6748, 0.4941, 0.9975], ["Se", 0.6748, 0.4947, 0.1264], ["W", 0.0083, 0.328, 0.0621], ["Se", 0.675, 0.9952, 0.9977], ["Se", 0.675, 0.9951, 0.1261], ["O", 0.4708, 0.629, 0.8353], ["O", 0.7713, 0.7223, 0.5742], ["Hf", 0.6795, 0.5134, 0.5701], ["O", 0.6397, 0.3033, 0.4831], ["Hf", 0.9519, 0.829, 0.5253], ["Hf", 0.3205, 0.502, 0.7911], ["O", 0.567, 0.0666, 0.5239], ["O", 0.5194, 0.0953, 0.7313], ["Hf", 0.4526, 0.168, 0.5152], ["O", 0.0564, 0.7268, 0.5462], ["Hf", 0.4862, 0.2583, 0.6472], ["O", 0.5636, 0.4021, 0.3837], ["Hf", 0.7823, 0.1759, 0.3687], ["O", 0.256, 0.3765, 0.3491], ["O", 0.6644, 0.5388, 0.4957], ["Hf", 0.6018, 0.6789, 0.4761], ["O", 0.1257, 0.6016, 0.4123], ["O", 0.1818, 0.5523, 0.7872], ["O", 0.9633, 0.3966, 0.717], ["O", 0.6663, 0.9917, 0.826], ["O", 0.0145, 0.0718, 0.6516], ["O", 0.853, 0.7789, 0.327], ["O", 0.5696, 0.8323, 0.7539], ["Hf", 0.0926, 0.1796, 0.3618], ["O", 0.984, 0.2876, 0.3647], ["O", 0.304, 0.2542, 0.6327], ["O", 0.0173, 0.1052, 0.2915], ["O", 0.7054, 0.2121, 0.3014], ["O", 0.4509, 0.5791, 0.7286], ["O", 0.5773, 0.9541, 0.6733], ["Hf", 0.1729, 0.0416, 0.6222], ["O", 0.7899, 0.7663, 0.7989], ["Hf", 0.3834, 0.955, 0.676], ["O", 0.8119, 0.7165, 0.6976], ["O", 0.5523, 0.4808, 0.633], ["Hf", 0.4934, 0.9213, 0.4634], ["O", 0.244, 0.1393, 0.3776], ["Al", 0.0678, 0.7344, 0.6142], ["O", 0.0774, 0.5703, 0.3143], ["Hf", 0.3606, 0.6817, 0.5536], ["Hf", 0.9214, 0.828, 0.4095], ["O", 0.0115, 0.02, 0.5539], ["Al", 0.608, 0.2916, 0.3343], ["Hf", 0.6041, 0.9919, 0.5913], ["Hf", 0.0295, 0.2223, 0.7031], ["O", 0.4167, 0.8212, 0.6105], ["Hf", 0.3711, 0.3586, 0.4094], ["O", 0.0709, 0.9562, 0.4655], ["O", 0.9264, 0.9981, 0.3836], ["O", 0.81, 0.8238, 0.4773], ["O", 0.7069, 0.8488, 0.8967], ["O", 0.0274, 0.593, 0.6526], ["Hf", 0.5146, 0.8047, 0.3554], ["O", 0.5564, 0.8346, 0.5256], ["O", 0.4461, 0.5413, 0.4337], ["Hf", 0.7766, 0.235, 0.5002], ["O", 0.0014, 0.3005, 0.6355], ["O", 0.57, 0.665, 0.3138], ["O", 0.4933, 0.0931, 0.6184], ["Hf", 0.1579, 0.1513, 0.4971], ["O", 0.091, 0.0953, 0.7549], ["O", 0.7805, 0.2106, 0.583], ["O", 0.4554, 0.5673, 0.5382], ["O", 0.7594, 0.886, 0.2351], ["O", 0.9996, 0.6791, 0.7629], ["O", 0.6247, 0.7339, 0.6572], ["O", 0.7492, 0.2474, 0.7822], ["Hf", 0.3143, 0.01, 0.3817], ["O", 0.7379, 0.3224, 0.3841], ["Hf", 0.2969, 0.2269, 0.7637], ["O", 0.2935, 0.3331, 0.8211], ["O", 0.5166, 0.3172, 0.5702], ["O", 0.4756, 0.3463, 0.7174], ["O", 0.938, 0.6798, 0.4593], ["O", 0.446, 0.2173, 0.8018], ["O", 0.994, 0.842, 0.6169], ["O", 0.3368, 0.5672, 0.6276], ["Hf", 0.7552, 0.4784, 0.4401], ["O", 0.698, 0.9774, 0.3323], ["Hf", 0.0964, 0.5995, 0.7314], ["O", 0.1585, 0.2609, 0.438], ["O", 0.3094, 0.0868, 0.6869], ["O", 0.312, 0.7698, 0.4917], ["Hf", 0.608, 0.2983, 0.7605], ["O", 0.39, 0.0358, 0.4535], ["Hf", 0.3418, 0.4178, 0.592], ["O", 0.3434, 0.6493, 0.3349], ["Hf", 0.8457, 0.9426, 0.3022], ["O", 0.1137, 0.838, 0.3725], ["O", 0.2178, 0.3436, 0.7286], ["O", 0.2643, 0.0801, 0.5519], ["Al", 0.0591, 0.667, 0.3626], ["O", 0.8986, 0.4348, 0.4778], ["O", 0.7754, 0.9808, 0.6021], ["O", 0.3631, 0.2589, 0.4773], ["Hf", 0.8235, 0.8476, 0.6378], ["O", 0.7035, 0.5103, 0.7604], ["O", 0.4587, 0.1355, 0.3377], ["Hf", 0.8729, 0.3863, 0.6433], ["O", 0.2172, 0.8819, 0.631], ["Hf", 0.461, 0.7362, 0.6835], ["O", 0.6621, 0.4339, 0.293], ["O", 0.2973, 0.7597, 0.7079], ["O", 0.8447, 0.101, 0.7268], ["O", 0.1643, 0.5483, 0.5408], ["O", 0.8738, 0.5696, 0.3645], ["O", 0.4245, 0.8988, 0.3844], ["Hf", 0.951, 0.1597, 0.579], ["O", 0.5701, 0.8065, 0.4266], ["Hf", 0.643, 0.7929, 0.8245], ["O", 0.6994, 0.0995, 0.4384], ["Hf", 0.606, 0.5634, 0.7031], ["O", 0.9218, 0.1867, 0.5066], ["O", 0.6877, 0.3317, 0.6768], ["Al", 0.8487, 0.6789, 0.7618], ["O", 0.7238, 0.6516, 0.4094], ["Hf", 0.6595, 0.0376, 0.7482], ["Hf", 0.6889, 0.5858, 0.3344], ["Hf", 0.1676, 0.4992, 0.3565], ["O", 0.1697, 0.2838, 0.5558], ["Hf", 0.0858, 0.6162, 0.4898], ["O", 0.8233, 0.4803, 0.5875], ["H", 0.7758, 0.8627, 0.2013], ["H", 0.8585, 0.4893, 0.3454], ["H", 0.662, 0.1426, 0.2759], ["H", 0.4773, 0.6048, 0.3027], ["H", 0.0245, 0.0063, 0.7666], ["H", 0.7605, 0.8167, 0.9134], ["H", 0.7195, 0.0536, 0.8528], ["H", 0.8389, 0.3047, 0.7662]]}, "structure_after_r2scan": {"lattice_angstrom": [[11.424, 0.0, 0.0], [-5.712, 9.894, 0.0], [0.0, 0.0, 25.862]], "sites_fractional": [["W", 0.2068, 0.6726, 0.059], ["Se", 0.8736, 0.34, 0.9946], ["Se", 0.8738, 0.3403, 0.1236], ["W", 0.3739, 0.0068, 0.059], ["Se", 0.0407, 0.6729, 0.9943], ["Se", 0.0407, 0.6729, 0.1238], ["W", 0.2066, 0.1728, 0.059], ["Se", 0.8749, 0.8398, 0.9953], ["Se", 0.8744, 0.8396, 0.1224], ["W", 0.3736, 0.5065, 0.0591], ["Se", 0.0403, 0.1733, 0.9942], ["Se", 0.0401, 0.1731, 0.1237], ["W", 0.5407, 0.8398, 0.0588], ["Se", 0.2071, 0.5062, 0.9943], ["Se", 0.2068, 0.5062, 0.1236], ["W", 0.5403, 0.3398, 0.059], ["Se", 0.2077, 0.0068, 0.9943], ["Se", 0.2076, 0.0068, 0.1237], ["W", 0.7055, 0.6719, 0.0587], ["Se", 0.3735, 0.3397, 0.9944], ["Se", 0.3734, 0.3395, 0.1236], ["W", 0.8735, 0.0077, 0.0588], ["Se", 0.5393, 0.6725, 0.9942], ["Se", 0.54, 0.6729, 0.1236], ["W", 0.7067, 0.1735, 0.0592], ["Se", 0.3738, 0.8397, 0.9944], ["Se", 0.3738, 0.8397, 0.1234], ["W", 0.8737, 0.507, 0.059], ["Se", 0.5404, 0.1733, 0.9944], ["Se", 0.5402, 0.1733, 0.1237], ["W", 0.0424, 0.8397, 0.059], ["Se", 0.7066, 0.5061, 0.9942], ["Se", 0.7067, 0.5065, 0.1236], ["W", 0.0405, 0.3397, 0.059], ["Se", 0.7067, 0.0075, 0.9944], ["Se", 0.7068, 0.0071, 0.1236], ["O", 0.4601, 0.6305, 0.837], ["O", 0.7614, 0.7185, 0.5754], ["Hf", 0.6687, 0.5115, 0.5709], ["O", 0.6308, 0.3028, 0.488], ["Hf", 0.9436, 0.8264, 0.5261], ["Hf", 0.3109, 0.5013, 0.793], ["O", 0.5571, 0.0629, 0.5247], ["O", 0.5099, 0.0915, 0.7319], ["Hf", 0.4429, 0.1642, 0.5183], ["O", 0.046, 0.7215, 0.5476], ["Hf", 0.4764, 0.2577, 0.6484], ["O", 0.5572, 0.4, 0.3857], ["Hf", 0.7726, 0.1705, 0.37], ["O", 0.2471, 0.3706, 0.3496], ["O", 0.6569, 0.5377, 0.4964], ["Hf", 0.5933, 0.6757, 0.4763], ["O", 0.1167, 0.5953, 0.4139], ["O", 0.1707, 0.5498, 0.7885], ["O", 0.9565, 0.3936, 0.7175], ["O", 0.6571, 0.9893, 0.8262], ["O", 0.0037, 0.0693, 0.6518], ["O", 0.8472, 0.7759, 0.3288], ["O", 0.5606, 0.8306, 0.7539], ["Hf", 0.0826, 0.1747, 0.3619], ["O", 0.9738, 0.2824, 0.3664], ["O", 0.291, 0.2521, 0.636], ["O", 0.0055, 0.0995, 0.2922], ["O", 0.6954, 0.2087, 0.3038], ["O", 0.4395, 0.5766, 0.7301], ["O", 0.5675, 0.9526, 0.673], ["Hf", 0.163, 0.0399, 0.6236], ["O", 0.7712, 0.7562, 0.7956], ["Hf", 0.3752, 0.9534, 0.6757], ["O", 0.8057, 0.711, 0.697], ["O", 0.5504, 0.4803, 0.6362], ["Hf", 0.4836, 0.9178, 0.4644], ["O", 0.2321, 0.1333, 0.3792], ["Al", 0.058, 0.7319, 0.6154], ["O", 0.0679, 0.5643, 0.3162], ["Hf", 0.3518, 0.6766, 0.5546], ["Hf", 0.9128, 0.8247, 0.4103], ["O", 0.0017, 0.0169, 0.5541], ["Al", 0.599, 0.2881, 0.3369], ["Hf", 0.5953, 0.9869, 0.5914], ["Hf", 0.0217, 0.2227, 0.7037], ["O", 0.4061, 0.8178, 0.6109], ["Hf", 0.3622, 0.354, 0.4097], ["O", 0.0631, 0.9525, 0.4662], ["O", 0.9171, 0.9947, 0.3846], ["O", 0.8014, 0.8204, 0.4784], ["O", 0.7138, 0.8482, 0.8949], ["O", 0.0156, 0.5894, 0.6534], ["Hf", 0.505, 0.8031, 0.356], ["O", 0.5471, 0.8328, 0.5268], ["O", 0.436, 0.5362, 0.4343], ["Hf", 0.7672, 0.2309, 0.5015], ["O", 0.9918, 0.2973, 0.6355], ["O", 0.5647, 0.6656, 0.3154], ["O", 0.4819, 0.0934, 0.6167], ["Hf", 0.1488, 0.1478, 0.4968], ["O", 0.0823, 0.0942, 0.7547], ["O", 0.7699, 0.2048, 0.5836], ["O", 0.4498, 0.5658, 0.538], ["O", 0.758, 0.8694, 0.2354], ["O", 0.9937, 0.6785, 0.7634], ["O", 0.6171, 0.7324, 0.6597], ["O", 0.7408, 0.2442, 0.7828], ["Hf", 0.3041, 0.0056, 0.3844], ["O", 0.727, 0.3156, 0.3873], ["Hf", 0.2885, 0.2256, 0.7647], ["O", 0.288, 0.3333, 0.8221], ["O", 0.4897, 0.3213, 0.5705], ["O", 0.4673, 0.3446, 0.7191], ["O", 0.9296, 0.676, 0.46], ["O", 0.4342, 0.2107, 0.8022], ["O", 0.9846, 0.8395, 0.6172], ["O", 0.3339, 0.5627, 0.627], ["Hf", 0.7466, 0.4749, 0.4419], ["O", 0.6892, 0.9734, 0.333], ["Hf", 0.0895, 0.5981, 0.7319], ["O", 0.1497, 0.259, 0.4385], ["O", 0.303, 0.0859, 0.6875], ["O", 0.3022, 0.7648, 0.4924], ["Hf", 0.5974, 0.2924, 0.7615], ["O", 0.3806, 0.033, 0.4559], ["Hf", 0.3361, 0.4101, 0.5908], ["O", 0.3347, 0.6453, 0.3368], ["Hf", 0.8354, 0.9362, 0.3024], ["O", 0.1041, 0.8322, 0.3744], ["O", 0.2085, 0.3441, 0.7303], ["O", 0.2534, 0.0765, 0.5537], ["Al", 0.0503, 0.6614, 0.3647], ["O", 0.8897, 0.4311, 0.4793], ["O", 0.7653, 0.9756, 0.6021], ["O", 0.3528, 0.2514, 0.477], ["Hf", 0.8143, 0.8439, 0.6388], ["O", 0.6974, 0.5048, 0.7605], ["O", 0.4488, 0.1335, 0.3413], ["Hf", 0.8631, 0.3821, 0.6445], ["O", 0.2064, 0.8798, 0.6326], ["Hf", 0.4512, 0.7323, 0.6842], ["O", 0.6516, 0.4293, 0.2952], ["O", 0.2877, 0.7567, 0.7078], ["O", 0.8355, 0.0995, 0.726], ["O", 0.155, 0.5438, 0.5425], ["O", 0.8644, 0.5636, 0.3661], ["O", 0.4142, 0.8958, 0.3858], ["Hf", 0.941, 0.1553, 0.5796], ["O", 0.5597, 0.8026, 0.427], ["Hf", 0.6338, 0.7908, 0.8254], ["O", 0.6892, 0.0944, 0.4398], ["Hf", 0.5979, 0.5632, 0.706], ["O", 0.9139, 0.1848, 0.5073], ["O", 0.6771, 0.3237, 0.6779], ["Al", 0.8405, 0.6735, 0.7614], ["O", 0.7149, 0.6494, 0.4102], ["Hf", 0.6508, 0.0349, 0.7483], ["Hf", 0.682, 0.5835, 0.3353], ["Hf", 0.1591, 0.4942, 0.358], ["O", 0.1623, 0.2794, 0.5561], ["Hf", 0.0779, 0.6126, 0.4914], ["O", 0.8069, 0.4713, 0.5886], ["H", 0.7622, 0.8536, 0.1994], ["H", 0.8503, 0.4853, 0.3459], ["H", 0.658, 0.1458, 0.2756], ["H", 0.4755, 0.6072, 0.3008], ["H", 0.0154, 0.0048, 0.7656], ["H", 0.784, 0.8338, 0.9085], ["H", 0.7088, 0.051, 0.8534], ["H", 0.831, 0.3018, 0.7673]]}, "definitions": "The barrier for holes is the channel's valence edge less the insulator's, and that for electrons is the insulator's conduction edge less the channel's. By our own rule, the glass's valence edge passes over one filled level for every 20 anions, which in oxides usually puts it 0.2 to 0.7 eV under the highest, and with nitrogen can put it further. Its conduction edge passes over up to as many empty levels that are spread over fewer than ten atoms.", "run_times": ["r²SCAN and HSE06 on the channel in our DFT code, 2 runs (3 to 12 atoms): 24 to 45 s each on 16 vCPUs (AMD EPYC, Intel Xeon).", "melt, quench and vibrations of the glass with PET-MAD, 6 runs (103 atoms): 2,058 to 2,235 s each on 4 vCPUs (AMD EPYC).", "r²SCAN relaxation of the glass in our DFT code, 6 runs (103 atoms): 117 to 565 s each on 16 vCPUs (AMD EPYC, Intel Xeon).", "levels of the glass in our DFT code, once with HSE06 and twice with dielectric-dependent PBE0, 6 runs (103 atoms): 446 to 1,844 s each on 16 vCPUs (AMD EPYC, Intel Xeon).", "melt and quench of the film with PET-MAD, 16 runs (130 atoms): 1,021 to 3,167 s each on 4 vCPUs (AMD EPYC, Intel Xeon).", "relaxation of the sheet on the film with PET-MAD and D3, 16 runs (166 atoms): 396 to 770 s each on 4 vCPUs (AMD EPYC, Intel Xeon).", "r²SCAN+rVV10 relaxation of the stack in our DFT code, 16 runs (166 atoms): 118 to 363 s each on 16 vCPUs (AMD EPYC, Intel Xeon)."]}